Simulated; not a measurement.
{"formula": "C12H2AgCl2N4", "space_group": "P2/c", "property": "electric field gradients and quadrupole couplings", "method": {"name": "r²SCAN+rVV10", "program": "dft", "known_error": "In our tests on 74 crystals, 83 quadrupole couplings of various elements lay typically 10% from the measured ones, and within 25% four times in five, though small ones can be far off."}, "notes": ["The gradients are for atoms at rest. Vzz is the tensor's principal value of largest size. A coupling is the size of eQVzz/h, for the isotope's tabulated quadrupole moment Q (Stone, IAEA, INDC(NDS)-0833, 2021). A site's number counts its element's sites in the structure's order.", "Our tests had no ²H, and no ¹⁴N in a molecule. Where water or a CH₃, NH₃ or NH₄ group turns, a measured coupling is an average, and can be far smaller."], "caution": "Some of these results are doubtful; see the notes after them.", "structure": {"cell": {"a": 6.724, "b": 3.473, "c": 22.503, "beta": 90.69}, "sites": [["Ag", "2e", 0, 0.1103, 0.25], ["C", "4g", 0.2968, 0.3122, 0.651], ["C", "4g", 0.332, 0.3614, 0.5272], ["C", "4g", 0.3376, 0.3768, 0.4665], ["C", "4g", 0.3821, 0.4492, 0.3299], ["C", "4g", 0.4747, 0.4517, 0.6268], ["C", "4g", 0.4932, 0.4815, 0.564], ["N", "4g", 0.1491, 0.2035, 0.6714], ["N", "4g", 0.2752, 0.3792, 0.2905], ["H", "4g", 0.1986, 0.2526, 0.5478], ["Cl", "4g", 0.1313, 0.2191, 0.4273]], "relaxed_in": "r²SCAN+rVV10", "starting_structure": "a measured one from the Crystallography Open Database"}, "values": {"sites": {"Ag": {"Vzz_1e21_V_per_m2": 6.4, "asymmetry": 0.8}, "C1": {"Vzz_1e21_V_per_m2": -3.36, "asymmetry": 0.11}, "C2": {"Vzz_1e21_V_per_m2": 2.16, "asymmetry": 0.34}, "C3": {"Vzz_1e21_V_per_m2": -2.92, "asymmetry": 0.88}, "C4": {"Vzz_1e21_V_per_m2": -3.24, "asymmetry": 0.14}, "C5": {"Vzz_1e21_V_per_m2": -1.93, "asymmetry": 0.75}, "C6": {"Vzz_1e21_V_per_m2": 2.24, "asymmetry": 0.36}, "N1": {"Vzz_1e21_V_per_m2": -6.17, "asymmetry": 0.56, "isotope": "14N", "quadrupole_coupling_size_MHz": 3.05, "highest_NQR_line_MHz": 2.71}, "N2": {"Vzz_1e21_V_per_m2": -5.67, "asymmetry": 0.45, "isotope": "14N", "quadrupole_coupling_size_MHz": 2.8, "highest_NQR_line_MHz": 2.42}, "H": {"Vzz_1e21_V_per_m2": 2.82, "asymmetry": 0.1, "isotope": "2H", "quadrupole_coupling_size_MHz": 0.195, "highest_NQR_line_MHz": 0.151}, "Cl": {"Vzz_1e21_V_per_m2": 35.9, "asymmetry": 0.13, "Vzz_axis": "towards a neighbouring C", "isotope": "35Cl", "quadrupole_coupling_size_MHz": 71.0, "highest_NQR_line_MHz": 35.6}}}, "ground_state": {"method": "r²SCAN+rVV10", "program": "dft", "energy_above_hull_meV_per_atom": 454, "magnetic_order": "none"}, "notes_on_the_results": {"notes": ["Among the atoms of Cl, Vzz lies along 2 different directions.", "By Löwdin's projections, Cl's p orbital along the axis of Vzz holds 1.26 electrons, and the two across it 1.92 each on average. These counts move charge from anions to cations, so they compare only between sites with like neighbours, and to about 0.03 electron. In our tests such counts followed large changes of a gradient, but not always those of about 10%.", "At Ag, C1, C2, C3, C4, C5, C6, N1, N2 and H, a coarser mesh of k-points may change the gradient by up to a quarter, or by 0.04 × 10²¹ V/m² where it is small.", "Where the asymmetry is near 1, Vzz's sign and axis say little.", "The remaining notes are on the crystal's structure and ground state.", "The ground state's Fermi level lies about 0.4 eV above a gap of about 0.3 eV, with 2 electrons between them for every 42 atoms, and about 0.4 eV below a gap of about 1.9 eV, with 2 holes between them for every 42 atoms. A functional without exact exchange, or a high symmetry, can spread out a carrier that the real crystal traps."]}, "run_times": {"this_property": ["r²SCAN+rVV10 single point with electric field gradients, 2 runs (42 atoms): 28 s (100 k-points) and 38 s (220 k-points) on 16 vCPUs (AMD EPYC).", "r²SCAN+rVV10 single point (42 atoms, 196 k-points): 48 s on 16 vCPUs (AMD EPYC).", "Together these used 30 vCPU-minutes."]}}